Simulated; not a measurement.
{"material": "amorphous SiO₂/largely crystalline HfO₂ with an oxide layer of 75% Pr and 25% Sc", "family": "dipole layers between amorphous silica and largely crystalline hafnia", "design": {"dopant": "Pr", "codopant": "Sc", "share": 25}, "added_cations_1e14_per_cm2": {"Pr": 5.44, "Sc": 1.81}, "method": "Learned potentials made this structure. NEP89 quenched the two films, and PET-MAD relaxed them, and then, with every mass set to 25 u, melted the middle of the stack at 5000 K, held it at 3200 K for 4.5 ps, cooled it to 1400 K in 9 ps and then to 100 K, and relaxed it. r²SCAN in our DFT code at 500 eV (PAW, Γ point, dipole correction) then relaxed it for up to 12 steps, towards 0.12 eV/Å. Atoms tagged 0 stayed where the potentials put them, and those tagged 2 moved as one body. The undoped stacks' and crystalline oxides' values were calculated beforehand in our DFT code, with the same PAW files. A threshold shift is the vacuum step of a blank, which is the same stack with a layer of HfO₂, less this stack's. The learned potential is poor for open 4f shells, so it melted La in place of Pr, and only the DFT relaxation tells the two apart. There Pr is trivalent, with its 4f electrons held in the core, so their levels are left out of the gap.", "check_against_measurements": "This method missed its check: for six elements, differences between mean shifts were 0.32 V off, where 0.25 was allowed and predicting no change gives 0.44. That supports a large change's direction, and not its size. The other quantities are unchecked. No measured shift was compared for Pr. Measured with Sc alone, in other stacks: −0.05 V for a whole film of its oxide, with fixed charge taken out (Adachi et al., ECS Transactions 11(4), 157, 2007).", "limits": "There is no silicon channel, gate metal or fixed charge, and the layer was put at the interface by hand. The potentials have no explicit long-range electrostatics. PET-MAD's energies favour large dipoles more than r²SCAN's do, so it probably exaggerates differences between layers. The slab's free faces can set its gap. The melt's height is fixed by an assumed volume for each oxide, which the added thickness mostly repeats.", "note": "This is one small glass. Its step scatters from glass to glass by 0.6 to 1.2 V, depending on the layer, so only the mean of many is a prediction. A state's shares are as our DFT code divides it among the atoms, and another division would give other shares.", "caution": "Some of these results are doubtful; see the notes after them.", "zero_of_the_shifts": "The blank only adds HfO₂ to HfO₂, which should shift nothing, yet its vacuum step lies 0.26 ± 0.05 V from that of the stack with no layer, for an unknown cause. So the zero of these shifts is unsure by about that much, and those from the blank were mostly more negative than the measured ones.", "threshold_shift_of_all_cells_V": {"mean": -0.651, "standard_error": 0.072, "cells": 128, "mean_from_the_stack_with_no_layer": -0.387}, "r2SCAN": {"vacuum_step_hafnia_less_silica_eV": -1.407, "slab_gap_eV": 3.909, "highest_filled_state_shares": {"Si": 0.02, "O": 0.95, "Hf": 0.0, "Pr": 0.02, "Sc": 0.01}, "lowest_empty_state_shares": {"Si": 0.0, "O": 0.4, "Hf": 0.59, "Pr": 0.0, "Sc": 0.0}, "threshold_shift_V": 0.166, "largest_force_left_eV_per_angstrom": 0.146, "dopants": {"Pr": {"effective_coordination_number": 5.3, "oxygen_bond_angstrom": 2.405, "share_of_its_oxygens_on_Si": 0.43, "share_of_its_oxygens_on_Hf": 0.64}, "Sc": {"effective_coordination_number": 4.66, "oxygen_bond_angstrom": 2.069, "share_of_its_oxygens_on_Si": 0.62, "share_of_its_oxygens_on_Hf": 0.5}}, "Si_O_Si_bridges": 40, "oxygens_on_one_Si": 16, "O_O_bonds": 0}, "structure_from_the_learned_potentials": {"cell_angstrom": [10.5, 10.5, 29.0], "elements": "Si Si O O O O Si Si O Si Si Si O O Si O O O O O Si Si Si O Si Si O O Si Si O Si O O O O O Si Si O O O O O O O O O O O Si O Si O O O Si O O O Si O O O O O O O O Si Si O O O O O Hf Hf Hf O O O Hf O O O O O Hf O Hf O Hf O O O O Hf O O Hf O Hf Hf Hf O O Hf Hf O Hf O O O O O Hf O O O O O Hf Hf Hf O Hf O Hf O O O O O O Hf O O O O O Hf O Hf Pr O O O O O O Pr Pr Sc Sc O Pr Pr Pr O O O O O", "tags": "11101110100010000010101010011111000100001110011001001010010111100110010111211111121212222121212112221222111211222212111221212112221111222222112111111111111111111111", "positions_angstrom": [[0.483, 1.628, 10.221], [8.051, 1.155, 9.0], [1.87, 5.67, 9.382], [2.651, 1.291, 7.037], [0.73, 1.094, 14.514], [6.949, 0.379, 11.648], [8.711, 9.444, 13.623], [8.625, 1.405, 5.928], [7.42, 5.187, 13.342], [2.862, 2.906, 6.968], [1.826, 6.92, 8.32], [10.411, 3.842, 5.878], [8.485, 0.464, 14.234], [6.499, 3.457, 7.201], [7.624, 4.631, 7.245], [4.256, 3.054, 6.046], [7.015, 5.874, 6.421], [8.949, 10.359, 5.505], [8.813, 5.45, 11.098], [7.37, 8.236, 5.379], [6.543, 1.884, 11.199], [3.783, 0.12, 7.075], [2.192, 4.087, 9.617], [3.461, 9.398, 6.044], [8.948, 5.064, 12.684], [7.291, 8.768, 8.586], [8.755, 1.414, 7.571], [5.364, 6.686, 13.352], [5.979, 5.397, 12.573], [7.631, 5.946, 10.095], [7.551, 2.782, 12.075], [3.92, 3.109, 12.093], [2.096, 7.242, 5.174], [6.136, 8.044, 7.696], [7.091, 1.838, 5.442], [1.263, 7.945, 14.0], [9.135, 4.276, 6.791], [0.604, 6.722, 5.662], [6.324, 7.329, 6.232], [3.176, 3.6, 8.426], [9.777, 3.744, 13.159], [9.371, 1.193, 10.021], [6.98, 2.176, 9.625], [7.843, 4.937, 8.809], [9.776, 2.42, 5.296], [7.549, 7.611, 9.776], [1.632, 8.358, 9.065], [1.421, 3.504, 6.461], [3.222, 7.095, 7.497], [6.249, 5.716, 10.979], [3.409, 7.758, 6.019], [8.639, 8.682, 7.626], [4.642, 9.492, 17.104], [4.869, 7.239, 5.51], [3.108, 9.47, 11.011], [10.0, 7.893, 5.397], [8.78, 8.806, 5.978], [1.43, 0.449, 9.625], [7.026, 10.352, 8.833], [4.905, 4.212, 12.792], [10.428, 7.194, 14.46], [3.27, 10.361, 16.823], [0.875, 3.089, 9.59], [5.224, 0.85, 6.85], [3.758, 9.966, 8.536], [9.674, 6.381, 13.284], [2.986, 3.872, 10.998], [0.204, 5.249, 5.041], [0.657, 6.54, 7.279], [2.488, 9.68, 9.561], [5.748, 2.313, 6.329], [2.999, 2.26, 13.112], [8.162, 5.62, 16.502], [9.056, 9.405, 20.03], [7.905, 2.527, 23.954], [0.564, 2.513, 20.184], [7.758, 9.432, 18.457], [7.733, 5.954, 18.517], [5.241, 7.668, 19.821], [3.185, 0.606, 19.502], [3.057, 4.038, 19.053], [2.655, 6.032, 23.947], [10.247, 7.73, 19.767], [10.346, 2.53, 23.896], [0.784, 4.677, 18.047], [7.907, 6.026, 23.948], [2.648, 9.531, 23.951], [10.3, 7.783, 21.94], [9.051, 7.779, 23.526], [5.216, 8.547, 15.967], [6.464, 9.527, 22.426], [0.675, 0.563, 17.993], [9.052, 0.776, 23.528], [1.071, 6.016, 20.29], [7.577, 4.274, 22.137], [9.349, 8.421, 14.81], [8.968, 2.697, 16.111], [3.798, 0.778, 23.526], [5.05, 0.777, 21.942], [7.58, 0.775, 22.14], [4.956, 4.256, 19.672], [5.051, 7.776, 21.939], [3.798, 7.78, 23.523], [3.801, 4.279, 23.528], [10.093, 0.71, 19.816], [8.429, 10.213, 16.835], [3.897, 6.224, 19.726], [1.215, 6.032, 22.42], [1.211, 3.129, 13.773], [6.143, 9.562, 20.244], [6.465, 6.026, 22.425], [7.578, 7.778, 22.138], [5.05, 4.278, 21.943], [10.302, 0.778, 21.941], [1.03, 9.562, 20.264], [10.347, 6.031, 23.893], [2.401, 5.968, 18.393], [9.059, 6.029, 20.074], [6.357, 5.988, 20.295], [2.328, 7.782, 22.132], [2.33, 0.782, 22.135], [8.976, 7.709, 18.182], [6.464, 2.524, 22.426], [9.947, 4.471, 16.513], [1.212, 9.532, 22.421], [6.071, 2.571, 20.343], [5.099, 0.864, 19.716], [10.342, 9.532, 23.896], [1.215, 2.53, 22.423], [2.653, 2.531, 23.952], [6.183, 4.613, 18.16], [4.801, 2.337, 18.254], [6.525, 7.666, 18.255], [8.872, 4.053, 18.452], [5.089, 9.527, 23.894], [9.052, 4.276, 23.524], [5.095, 2.527, 23.9], [5.097, 6.031, 23.9], [7.9, 9.528, 23.959], [2.329, 4.28, 22.137], [4.002, 8.631, 18.429], [10.319, 4.405, 19.848], [10.301, 4.276, 21.938], [2.132, 9.68, 18.502], [7.166, 2.482, 17.58], [7.313, 8.672, 13.389], [0.532, 1.736, 11.839], [1.327, 7.797, 18.361], [2.09, 4.843, 13.599], [0.21, 6.167, 15.657], [9.738, 9.793, 12.44], [3.137, 6.616, 14.523], [7.002, 7.276, 15.245], [9.734, 0.886, 15.841], [8.985, 1.406, 12.439], [3.27, 5.942, 16.696], [1.8, 10.098, 13.035], [2.524, 2.409, 17.576], [5.31, 9.042, 12.11], [4.935, 2.089, 11.325], [3.777, 9.084, 13.564], [1.08, 3.387, 15.778], [8.294, 1.107, 19.088], [5.809, 10.434, 17.844]]}, "structure_after_r2SCAN": {"cell_angstrom": [10.5, 10.5, 29.0], "elements": "Si Si O O O O Si Si O Si Si Si O O Si O O O O O Si Si Si O Si Si O O Si Si O Si O O O O O Si Si O O O O O O O O O O O Si O Si O O O Si O O O Si O O O O O O O O Si Si O O O O O Hf Hf Hf O O O Hf O O O O O Hf O Hf O Hf O O O O Hf O O Hf O Hf Hf Hf O O Hf Hf O Hf O O O O O Hf O O O O O Hf Hf Hf O Hf O Hf O O O O O O Hf O O O O O Hf O Hf Pr O O O O O O Pr Pr Sc Sc O Pr Pr Pr O O O O O", "tags": "11101110100010000010101010011111000100001110011001001010010111100110010111211111121212222121212112221222111211222212111221212112221111222222112111111111111111111111", "positions_angstrom": [[0.47, 1.642, 10.09], [8.047, 1.156, 9.002], [1.857, 5.679, 9.37], [2.651, 1.291, 7.037], [0.48, 1.499, 14.243], [6.466, 0.284, 11.498], [8.584, 9.764, 13.729], [8.625, 1.405, 5.928], [7.394, 5.196, 13.313], [2.862, 2.906, 6.968], [1.826, 6.92, 8.32], [10.411, 3.842, 5.878], [8.412, 0.772, 14.353], [6.499, 3.457, 7.201], [7.624, 4.631, 7.245], [4.256, 3.054, 6.046], [7.015, 5.874, 6.421], [8.949, 10.359, 5.505], [8.822, 5.585, 11.108], [7.37, 8.236, 5.379], [6.484, 1.851, 11.192], [3.783, 0.12, 7.075], [2.15, 4.094, 9.582], [3.461, 9.398, 6.044], [8.931, 5.244, 12.7], [7.291, 8.768, 8.586], [8.755, 1.414, 7.571], [5.374, 6.822, 13.39], [5.956, 5.511, 12.596], [7.618, 5.975, 10.082], [7.576, 2.596, 12.116], [3.901, 3.266, 12.08], [2.096, 7.242, 5.174], [6.136, 8.044, 7.696], [7.091, 1.838, 5.442], [1.079, 8.28, 13.843], [9.135, 4.276, 6.791], [0.604, 6.722, 5.662], [6.324, 7.329, 6.232], [3.176, 3.6, 8.426], [9.85, 3.948, 13.075], [9.381, 1.19, 9.972], [6.991, 2.178, 9.64], [7.843, 4.937, 8.809], [9.776, 2.42, 5.296], [7.546, 7.624, 9.767], [1.638, 8.356, 9.063], [1.421, 3.504, 6.461], [3.222, 7.095, 7.497], [6.239, 5.781, 10.992], [3.409, 7.758, 6.019], [8.639, 8.682, 7.626], [4.851, 10.176, 17.137], [4.869, 7.239, 5.51], [3.016, 9.574, 11.016], [10.0, 7.893, 5.397], [8.78, 8.806, 5.978], [1.394, 0.456, 9.476], [7.026, 10.352, 8.833], [4.837, 4.383, 12.811], [10.318, 7.514, 14.452], [3.468, 11.035, 16.876], [0.835, 3.108, 9.45], [5.224, 0.85, 6.85], [3.758, 9.966, 8.536], [9.516, 6.573, 13.408], [2.858, 3.928, 11.014], [0.204, 5.249, 5.041], [0.657, 6.54, 7.279], [2.458, 9.707, 9.526], [5.748, 2.313, 6.329], [3.001, 2.462, 13.168], [8.34, 6.184, 16.54], [9.262, 9.984, 20.077], [8.087, 3.116, 23.977], [0.789, 3.093, 20.193], [7.941, 10.003, 18.527], [7.931, 6.541, 18.548], [5.432, 8.255, 19.834], [3.34, 1.212, 19.556], [3.203, 4.659, 19.131], [2.837, 6.621, 23.97], [10.447, 8.308, 19.793], [10.528, 3.119, 23.92], [0.972, 5.202, 18.029], [8.089, 6.615, 23.972], [2.83, 10.12, 23.974], [10.482, 8.372, 21.963], [9.233, 8.368, 23.549], [5.466, 9.247, 16.022], [6.646, 10.116, 22.449], [0.882, 1.145, 18.048], [9.234, 1.365, 23.552], [1.27, 6.592, 20.301], [7.76, 4.863, 22.16], [9.213, 8.677, 14.88], [8.95, 3.266, 16.093], [3.98, 1.367, 23.55], [5.233, 1.366, 21.965], [7.762, 1.364, 22.164], [5.12, 4.847, 19.69], [5.233, 8.365, 21.963], [3.981, 8.369, 23.547], [3.983, 4.868, 23.551], [10.283, 1.288, 19.846], [8.672, 10.805, 16.969], [4.094, 6.838, 19.665], [1.397, 6.621, 22.444], [1.3, 3.474, 13.79], [6.334, 10.151, 20.273], [6.647, 6.615, 22.448], [7.761, 8.367, 22.162], [5.233, 4.866, 21.966], [10.484, 1.367, 21.964], [1.242, 10.129, 20.29], [10.53, 6.62, 23.917], [2.573, 6.536, 18.372], [9.264, 6.593, 20.098], [6.547, 6.582, 20.325], [2.511, 8.372, 22.155], [2.512, 1.37, 22.158], [9.161, 8.288, 18.246], [6.646, 3.113, 22.45], [10.051, 4.939, 16.552], [1.394, 10.121, 22.444], [6.276, 3.164, 20.359], [5.253, 1.459, 19.769], [10.525, 10.121, 23.919], [1.397, 3.12, 22.446], [2.836, 3.12, 23.975], [6.355, 5.21, 18.184], [4.933, 2.967, 18.345], [6.703, 8.234, 18.272], [9.056, 4.606, 18.486], [5.272, 10.116, 23.917], [9.234, 4.865, 23.547], [5.278, 3.116, 23.923], [5.279, 6.62, 23.923], [8.082, 10.116, 23.982], [2.512, 4.869, 22.16], [4.225, 9.3, 18.465], [10.528, 4.985, 19.862], [10.483, 4.866, 21.961], [2.323, 10.254, 18.531], [7.305, 3.051, 17.725], [7.202, 8.971, 13.467], [0.662, 1.791, 11.682], [1.524, 8.376, 18.372], [2.104, 5.18, 13.562], [0.379, 6.561, 15.622], [9.625, 10.085, 12.541], [3.002, 7.036, 14.485], [6.861, 7.605, 15.294], [9.742, 1.456, 15.816], [9.27, 1.709, 12.649], [3.446, 6.52, 16.672], [1.744, 10.346, 12.955], [2.611, 2.952, 17.749], [5.2, 9.049, 12.086], [4.929, 2.348, 11.263], [3.645, 9.197, 13.642], [1.117, 3.656, 15.812], [8.485, 1.704, 19.193], [6.015, 11.109, 17.906]]}, "notes_on_the_results": {"known_limit": "Where our DFT code holds a lanthanide's 4f shell in the core, it uses pslibrary's PAW files with an added f projector. That projector was set by agreement with VASP, so a repeat in VASP isn't wholly independent. "}, "run_times": ["melt and quench of 2 cells with the learned potential PET-MAD, 64 runs (164 atoms): 2,229 to 6,141 s each on 4 vCPUs (AMD EPYC, Intel Xeon).", "r²SCAN relaxation in our DFT code, 128 runs (164 atoms): 141 to 1,591 s each on 16 vCPUs (AMD EPYC, Intel Xeon).", "HSE06 single point in our DFT code, 4 runs (164 atoms): 401 to 1,098 s each on 16 vCPUs (AMD EPYC, Intel Xeon)."]}